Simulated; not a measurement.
{"formula": "K3TmV2O8", "space_group": "P-3m1", "property": "relaxed structure and formation energy", "method": {"name": "r²SCAN", "program": "our DFT code", "known_error": "On compounds of trivalent lanthanides with 4f in the core in our tests, it missed measured volumes by 1.5% and five formation enthalpies by 0.1 eV per atom on average. Its competing phases and elements may have used any of our builds. Put on one zero, their energies agreed within 0.13 meV per atom in nine of ten, but about one magnetic run in fifty ended in another state."}, "notes": ["A learned potential took the relaxation's first steps, and DFT finished it. No distortion of lower symmetry was looked for, except any that an order of spins or orbitals brings, so the crystal may be unstable against one.", "The hull is built from a list of measured and predicted phases of these elements, in the same method. Most of those were relaxed by a learned potential and then loosely by DFT, which in a few left the potential's cell as it was.", "A label such as K1 counts that element's sites, in the structure's order.", "The formation energy is relative to bcc K, hcp Tm (taken without spin, though weak 5d moments would lower that metal by about 25 meV per atom in r²SCAN with 4f frozen), bcc V and O₂ molecules.", "Tm is calculated as trivalent, with its 4f electrons held in the core, so their moment and levels are left out. Its PAW file is pslibrary's, regenerated with an added f projector that was set by agreement with VASP.", "Holding 4f in the core leaves false steps in formation energy from one lanthanide to the next. In our tests against measurement, and relative to La₂O₃, the sesquioxides in plain r²SCAN are bound too weakly by 0.4 eV for each Pr, 0.25 for Nd and 0.1 for Sm, and too strongly by up to 0.1 for Tb to Er and 0.2 for Tm. Gd's and Lu's, with 4f in the valence, are 0.15 and 0.2 too weak on that scale. The steps are smaller in alloys. The energy above the hull mostly cancels these steps. A frozen 4f shell overstates the lanthanides' contraction. In our r²SCAN tests against measured cells, insulators' volumes were typically 2% too large with Pr or Nd and 1 to 2% too small with Dy to Tm, against 0.5% too large with Y, La or Lu. Tm's empty 4f level may really lie below the conduction band, and narrow the gap.", "The gap in r²SCAN is usually too narrow, unless a real 4f level lies inside it."], "values": {"formation_energy_eV_per_atom": -2.825, "energy_above_hull_meV_per_atom": 0, "band_gap_eV": 3.79, "gap_is_direct": false, "least_direct_gap_eV": 3.91, "density_g_per_cm3": 3.83, "volume_Å3_per_atom": 15.98, "magnetic_order_without_4f_moments": "none", "dimensions_of_bonding": 3, "is_polar": false, "nearest_neighbours_Å": {"V–O": 1.64, "Tm–O": 2.2, "K–O": 2.55}, "neighbours": {"K1": "12 O (6 at 3.00 and 6 at 3.39 Å)", "K2": "10 O (1 at 2.55, 6 at 2.94 and 3 at 3.13 Å)", "Tm": "6 O at 2.20 Å [TmO₆ octahedron]", "V": "4 O (1 at 1.64 and 3 at 1.74 Å) [VO₄ tetrahedron]", "O1": "1 V at 1.64 Å and 4 K (1 at 2.55 and 3 at 3.39 Å)", "O2": "1 V at 1.74 Å, 1 Tm at 2.20 Å and 4 K (2 at 2.94, 1 at 3.00 and 1 at 3.13 Å)"}, "shortest_distances_of_other_pairs_Å": {"K–V": 3.3, "K–Tm": 3.65, "Tm–V": 3.9}, "lowest_mixture_of_other_formulas": [{"formula": "K4V2O7", "space_group": "C2/m", "share_of_atoms": 0.696, "formation_energy_eV_per_atom": -2.468, "structure_is_from": "the Materials Project"}, {"formula": "TmVO4", "space_group": "I4_1/amd", "share_of_atoms": 0.214, "formation_energy_eV_per_atom": -3.329, "structure_is_from": "the Materials Project"}, {"formula": "Tm2O3", "space_group": "Ia-3", "share_of_atoms": 0.089, "formation_energy_eV_per_atom": -4.015, "structure_is_from": "the Materials Project"}], "energy_above_that_mixture_meV_per_atom": -34}, "measured": ["Measured at an unlisted temperature: a = 5.884 Å and c = 7.609 Å (Kimani et al., Inorganic Chemistry, 2012; COD 4331330). The relaxed volume is 1.9% smaller. In the measured cell, the relaxed fractional coordinates put every atom within 0.17 Å of its measured place.", "Measured: volume 16.29 Å³/atom (293 K, diffraction)."], "structure": {"cell": {"a": 5.872, "c": 7.491}, "sites": [["K", "1a", 0, 0, 0], ["K", "2d", "1/3", "2/3", 0.3179], ["Tm", "1b", 0, 0, 0.5], ["V", "2d", "1/3", "2/3", 0.7579], ["O", "2d", "1/3", "2/3", 0.9774], ["O", "6i", 0.1738, 0.8262, 0.6758]], "relaxed_in": "r²SCAN", "before_relaxation": {"source": "a measured one from the Crystallography Open Database", "space_group": "P-3m1", "cell": {"a": 5.884, "c": 7.609}, "sites": [["K", "1a", 0, 0, 0], ["K", "2d", "1/3", "2/3", 0.2967], ["Tm", "1b", 0, 0, 0.5], ["V", "2d", "1/3", "2/3", 0.7485], ["O", "2d", "1/3", "2/3", 0.963], ["O", "6i", 0.174, 0.826, 0.6712]]}}, "notes_on_the_results": {"notes": ["Through its 6 O, Tm shares corners with 6 V. Through its 4 O, V shares corners with 3 Tm. That count leaves out K.", "Another structure of this formula, one built by analogy with a form of K₃NdV₂O₈, in space group P2_1/m, lies 1 meV per atom below the crystal, which counts as a tie, and has nearly the same volume.", "No moments survive from a start with parallel spins.", "The band gap is indirect, from M to Γ. The least direct gap lies at a point near k = (0.06, 0, 0.11). Here k is in the reciprocal axes of the conventional cell."]}, "run_times": {"relaxation_and_ground_state": ["The learned potential PET-OMat, first guess at the structure, which DFT may not use (14 atoms): 9 s on 4 vCPUs (Intel Xeon).", "Our DFT code, r²SCAN single point, 2 runs (14 atoms): 12 s (48 k-points, spin-polarised) and 14 s (240 k-points) on 4 vCPUs (AMD EPYC).", "Our DFT code, r²SCAN relaxation (14 atoms, 48 k-points, 7 steps): 15 s on 4 vCPUs (AMD EPYC).", "Our DFT code, r²SCAN single point with band energies, 2 runs (14 atoms, 48 k-points): 9 s (bands at 25 k-points) and 10 s (bands at 38 k-points) on 4 vCPUs (AMD EPYC).", "Together these used 4.6 vCPU-minutes."]}}